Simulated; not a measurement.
{"formula": "HfZr2N3", "space_group": "P-3m1", "property": "phonon-limited electrical resistivity", "method": {"name": "Harmonic phonons and their coupling to the electrons by linear response in PBEsol, with spin–orbit coupling, and then the Boltzmann equation, whose result our own script scales to the converged plasma energy", "program": "dft", "known_error": "In our tests on 16 heavy metals it gave 0.6 to 1.3 times the measured resistivities, and typically 0.85 times."}, "notes": ["Hf and Zr are ordered here on sites with like surroundings, over which a real sample may mix them at random. The resistivity is the ordered model's. Scattering by disorder is left out, and can far outweigh the phonons', so the disordered alloy's may be many times higher.", "The mesh of phonons stands for a supercell 14 Å wide. The electrons' smearing of 0.4 eV, with which the phonons were calculated, can hide a weak charge-density wave. For the sums over the Fermi surface, the phonons and their coupling were interpolated onto a much denser mesh.", "The resistivity that is given without an axis is the inverse of the conductivity's mean over directions, the mean free path is a mean too, and the plasma energy a root mean square.", "In our tests on 19 superconductors, which were without spin–orbit coupling, λ in PBEsol missed the value inferred from experiment by a factor of 1.4 on average.", "It's in PBEsol since we don't run r²SCAN's linear response with spin–orbit coupling."], "caution": "Some of these results are doubtful; see the notes after them.", "values": {"resistivity_300K_microohm_cm": 12, "resistivity_by_axis_300K_microohm_cm": {"a": 12, "c": 13}, "resistivity_rise_300K_percent_per_K": 0.43, "resistivity_77K_microohm_cm": 1.2, "resistivity_of_8nm_wire_along_best_of_three_axes_300K_microohm_cm": 21, "current_weighted_mean_free_path_300K_nm": 6.1, "drude_lifetime_300K_fs": 5.8, "electronic_thermal_conductivity_by_wiedemann_franz_300K_W_per_m_K": 60, "plasma_energy_eV": 8.3, "plasma_energy_by_axis_eV": {"a": 8.4, "c": 8.1}, "root_mean_square_fermi_speed_1e6_m_per_s": 0.98, "states_of_both_spins_at_fermi_level_per_eV_per_atom": 0.32, "electron_phonon_coupling_lambda": 0.67, "transport_electron_phonon_coupling": 0.85, "phonon_energy_below_which_half_of_the_transport_coupling_lies_meV": 25, "phonon_energy_below_which_half_of_the_resistivity_at_77K_lies_meV": 21}, "structure": {"cell": {"a": 3.227, "c": 7.921}, "sites": [["Hf", "1a", 0, 0, 0], ["Zr", "2d", "1/3", "2/3", 0.3346], ["N", "1b", 0, 0, 0.5], ["N", "2d", "1/3", "2/3", 0.8406]], "relaxed_in": "r²SCAN", "starting_structure": "a calculated one from the Open Quantum Materials Database"}, "ground_state": {"method": "r²SCAN", "program": "dft", "energy_above_hull_meV_per_atom": 40, "magnetic_order": "none"}, "notes_on_the_results": {"notes": ["The values aren't for the structure given, but for the one to which it relaxes again in PBEsol without spin–orbit coupling, where its volume is 2.0% smaller.", "In μΩ cm, the resistivity is 1207 times the transport coupling, λ_tr, over the square of the plasma energy in eV, times 0.84 for how fully 300 K excites the phonons, and times 0.97 for the rest: the current favours the states that scatter least, and the bands change within kT of the Fermi level. The rise with temperature and the value at 77 K are by Ziman's formula, which at 77 K lay 10 to 80% above the full Boltzmann equation in our tests.", "The wire is a square one along a, the best of three directions at right angles, whose walls scatter every electron diffusely. Wires in other directions may differ: in our two tests on cubic metals, they gave up to 7% more in NiAl, and about twice as much in ReO₃.", "The mean free path isn't scaled to the converged plasma energy, and its convergence with the mesh for the Fermi surface wasn't checked. With an eighth of the points on the mesh for the Fermi surface, the resistivity comes out 2% lower, and changes by up to 2% along single directions, and the wire's differs by 1%. The full mesh's density of states is within 3% of the converged one. The phonons' own mesh wasn't refined. At q = (0, 0, 0.5) and q = (0.5, 0, 0.5) in the reciprocal axes of the cell that is given, where a distortion would double the primitive cell, the phonons are merely interpolated, so an instability there could be missed."]}, "run_times": {"this_property": ["PBEsol single point, 2 runs (6 atoms): 5 s (144 k-points) and 9 s (1,125 k-points) on 4 vCPUs (Intel Xeon).", "PBEsol relaxation (6 atoms, 576 k-points, 6 steps): 13 s on 4 vCPUs (Intel Xeon).", "PBEsol+SOC DFPT electron–phonon coupling with its ground state, Boltzmann resistivity and Eliashberg equations (6 atoms, 288 k-points, 36-point q-mesh, 7,776-point fine k- and q-mesh): 4.9 h on 60 vCPUs (Intel Xeon).", "Together these used 291 vCPU-hours."]}}